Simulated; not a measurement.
{"formula": "Ti4Nb3In", "space_group": "P4/mmm", "property": "relaxed structure and formation energy", "method": {"name": "r²SCAN", "program": "dft", "known_error": "On alloys and other crystals with few anions or none in our tests, it missed measured formation enthalpies by 0.05 eV per atom and volumes by 1.5% on average. Its competing phases and elements may have used any of our builds. Put on one zero, their energies agreed within 0.13 meV per atom in nine of ten, but about one magnetic run in fifty ended in another state."}, "notes": ["A learned potential took the relaxation's first steps, and DFT finished it. No distortion of lower symmetry was looked for, except any that an order of spins or orbitals brings, so the crystal may be unstable against one.", "The hull is built from a list of measured and predicted phases of these elements, in the same method. Most of those were relaxed by a learned potential and then loosely by DFT, which in a few left the potential's cell as it was.", "In our tests the cohesive energies of 22 transition metals missed by 0.4 eV per atom on average, and a compound carries its elements' errors in proportion.", "The states at the Fermi level are averaged over about 0.1 eV.", "A label such as Nb1 counts that element's sites, in the structure's order.", "The formation energy is relative to ω-Ti (lower in r²SCAN than its usual form), bcc Nb and tetragonal In.", "Our list of phases has no other structure of this formula, so none was compared.", "r²SCAN can give a metal moments that are too large, or that the real one lacks, and can choose the wrong order."], "structure": {"cell": {"a": 4.636, "c": 6.643}, "sites": [["Ti", "4i", 0, 0.5, 0.2384], ["Nb", "1a", 0, 0, 0], ["Nb", "1b", 0, 0, 0.5], ["Nb", "1c", 0.5, 0.5, 0], ["In", "1d", 0.5, 0.5, 0.5]], "relaxed_in": "r²SCAN", "before_relaxation": {"source": "a calculated one from the Alexandria database", "space_group": "P4/mmm", "cell": {"a": 4.627, "c": 6.642}, "sites": [["Ti", "4i", 0, 0.5, 0.2365], ["Nb", "1a", 0, 0, 0], ["Nb", "1b", 0, 0, 0.5], ["Nb", "1c", 0.5, 0.5, 0], ["In", "1d", 0.5, 0.5, 0.5]]}}, "values": {"formation_energy_eV_per_atom": -0.061, "energy_above_hull_meV_per_atom": 37, "cohesive_energy_eV_per_atom": 5.12, "band_gap_eV": 0.0, "states_at_fermi_level_per_eV_per_atom": 1.04, "unenhanced_sommerfeld_coefficient_mJ_per_K2_per_mol_of_atoms": 2.45, "density_g_per_cm3": 6.8, "volume_Å3_per_atom": 17.85, "magnetic_order": "antiferromagnetic", "kind_of_order_is_decided_in_this_method": true, "net_moment_μB_per_formula_unit": 0.0, "dimensions_of_bonding": 3, "is_polar": false, "nearest_neighbours_Å": {"Ti–Nb": 2.81, "Ti–In": 2.9}, "neighbours": {"Ti": "6 Nb (4 at 2.81 and 2 at 2.90 Å), 2 In at 2.90 Å and 6 Ti (1 at 3.17, 4 at 3.28 and 1 at 3.48 Å)", "Nb1": "8 Ti at 2.81 Å and 6 Nb (4 at 3.28 and 2 at 3.32 Å)", "Nb2": "8 Ti at 2.90 Å, 4 In at 3.28 Å and 2 Nb at 3.32 Å", "Nb3": "8 Ti at 2.81 Å, 4 Nb at 3.28 Å and 2 In at 3.32 Å", "In": "8 Ti at 2.90 Å and 6 Nb (4 at 3.28 and 2 at 3.32 Å)"}, "lowest_mixture_of_other_formulas": [{"formula": "Ti2NbIn", "space_group": "Cmcm", "share_of_atoms": 0.5, "formation_energy_eV_per_atom": -0.197, "structure_is_by_analogy": true}, {"formula": "Nb", "share_of_atoms": 0.25}, {"formula": "Ti", "share_of_atoms": 0.25}], "energy_above_that_mixture_meV_per_atom": 37}, "run_times": {"relaxation_and_ground_state": ["The learned potential PET-MAD, first guess at the structure, which DFT may not use (8 atoms): 12 s on 4 vCPUs (Intel Xeon).", "r²SCAN single point, 15 runs: from 7 s (8 atoms, 288 k-points, light settings) to 40 s (8 atoms, 640 k-points, spin-polarised) on 4 vCPUs (AMD EPYC), summing to 4.3 min.", "r²SCAN relaxation, 2 runs (8 atoms, 256 k-points): 16 s (6 steps) and 19 s (5 steps) on 4 vCPUs (AMD EPYC).", "r²SCAN relaxation (8 atoms, 256 k-points, spin-polarised, 5 steps): 17 s on 16 vCPUs (AMD EPYC).", "r²SCAN single point with band energies (8 atoms, 640 k-points, bands at 157 k-points, spin-polarised): 21 s on 16 vCPUs (AMD EPYC).", "Together these used 31 vCPU-minutes."]}}